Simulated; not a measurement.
{"formula": "SrAgHg2F8", "space_group": "I-4m2", "property": "band gap", "method": {"name": "HSE06, without phonons or spin–orbit coupling", "program": "dft", "known_error": "We have no test on such magnets, and in our tests on 44 magnetic insulators of 3d metals HSE06 missed the measured gap by 0.7 eV on average."}, "notes": ["HSE06's band edges were sought on its k-mesh, at points where the ground state's bands lie at or near their edges, and where its own levels pointed to a narrower gap. So a place that symmetry doesn't fix is usually taken from those bands, and is only rough.", "HSE06 with spin–orbit coupling isn't set up here for magnets.", "Spin–orbit coupling, which is left out, may change this gap.", "Coordinates of k are in the reciprocal axes of the conventional cell.", "The remaining notes are on the crystal's structure and ground state.", "r²SCAN can choose the wrong magnetic order, or give one to a crystal that really has none."], "caution": "Some of these results are doubtful; see the notes after them.", "values": {"band_gap_eV": 1.67, "gap_type": "direct", "valence_top_at": "near k = (0.5, 0.5, 0.5)", "conduction_bottom_at": "near k = (0.5, 0.5, 0.5)", "least_direct_gap_eV": 1.67, "band_gap_with_spin_orbit_eV": null, "sizes_of_the_largest_moments_within_atomic_spheres_μB": {"Ag": 0.69}}, "structure": {"cell": {"a": 5.595, "c": 11.043}, "sites": [["Ag", "2a", 0, 0, 0], ["Sr", "2c", 0, 0.5, 0.25], ["Hg", "2b", 0, 0, 0.5], ["Hg", "2d", 0, 0.5, 0.75], ["F", "16j", 0.2422, 0.2528, 0.8787]], "relaxed_in": "r²SCAN", "starting_structure": "a calculated one from the Alexandria database"}, "ground_state": {"method": "r²SCAN", "program": "dft", "energy_above_hull_meV_per_atom": 77, "band_gap_eV": 0.11, "band_gap_with_spin_orbit_eV": 0.0, "magnetic_order": "ferromagnetic", "kind_of_order_is_decided_in_this_method": false}, "notes_on_the_results": {"notes": ["Both edges belong to the minority spin.", "The conduction bands are as low at the zone-boundary point k = (0.5, 0.5, 0), to within 0.01 eV.", "HSE06's state is the lower of two that were found with the d or f orbitals filled differently, by 37 meV per atom.", "The remaining notes are on the crystal's structure and ground state.", "The magnetic order is undecided, since the lowest states are too close to rank with confidence.", "The gap depends on the order: in r²SCAN and on the same k-points, another state, with opposed spins and no net moment, has a gap that is 0.10 eV wider."]}, "run_times": {"this_property": ["HSE06 single point with band energies (12 atoms, 75 k-points, bands at 6 k-points, spin-polarised): 7.6 min on 16 vCPUs (Intel Xeon).", "PBEsol+U single point, 2 runs (12 atoms, 16 k-points, spin-polarised): 7 to 8 s each on 4 vCPUs (Intel Xeon).", "PBEsol+U search for the lowest filling of the orbitals (12 atoms, 16 k-points, spin-polarised, light settings): 81 s on 4 vCPUs (Intel Xeon).", "HSE06 single point with band energies, 2 runs (12 atoms, 75 k-points, spin-polarised): 40 s (bands at 6 k-points) and 92 s (bands at 14 k-points) on 16 vCPUs.", "Together these used 2.7 vCPU-hours."]}}